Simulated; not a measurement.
{"formula": "CaLaBiFeO6", "space_group": "Pc", "property": "surface energy and work function", "of": {"face": "(0 0 1)", "terminations": ["half a plane of O, with O at 1.44 Å beneath it as cut", "half a plane of O, with BiFe at 0.47 Å beneath it as cut"]}, "method": {"name": "r²SCAN on a slab", "program": "dft", "known_error": "In our r²SCAN tests on four faces of Fe and Ni, work functions were 0.25 to 1.0 eV too low, and Fe's mean surface energy matched measurement; other magnets' are untested."}, "notes": ["The slab was started in the crystal's magnetic order, and no other was tried at the face.", "The surface stress is rough: in our test on one face of a metal, it went from 0.8 to 1.9 N/m with the mesh and the thickness.", "The moments are sizes, for each element's outermost atoms, however deep those lie. Each is within a sphere whose radius is about 0.4 of its atom's shortest bond, so a change in that bond at the face changes the value by that alone.", "The cut leaves half of one plane on each side, and a face that ends in a whole plane can have very different values.", "The cut breaks 7.6 Ca–O (2.39 to 2.93 Å), 7.6 La–O (2.42 to 2.89 Å), 6.1 Bi–O (2.22 to 2.25 Å) and 6.1 Fe–O (2.00 to 2.02 Å) bonds per nm², for the two new faces together.", "The slab's two sides differ, so its energy and stress are their means, and any pair of numbers is in the order of the terminations.", "The slab's atoms weren't shaken in DFT, so any distortion that orders the orbitals at the face may have been missed. In our tests with a U on six faces whose ions have a choice of orbitals, shaking lowered two surface energies, by 12 and 23%.", "The slab is bare and stoichiometric. A learned potential (PET-OMat) chose its cut and starting positions, from which r²SCAN relaxed it, with its middle held. A reconstruction may have been missed, and no other thickness was tried.", "The values leave out spin–orbit coupling.", "The remaining notes are on the crystal's structure and ground state.", "Without a U, r²SCAN can turn an insulating oxide or halide with moments into a metal.", "r²SCAN can give a metal moments that are too large, or that the real one lacks, and can choose the wrong order."], "caution": "Some of these results are doubtful; see the notes after them.", "structure": {"cell": {"a": 5.63, "b": 5.853, "c": 9.83, "beta": 124.44}, "sites": [["Ca", "2a", 0, 0.193, 0], ["La", "2a", 0.4698, 0.3036, 0.5014], ["Bi", "2a", 0.7322, 0.2466, 0.2499], ["Fe", "2a", 0.2334, 0.2488, 0.7523], ["O", "2a", -0.0001, 0.4375, 0.8056], ["O", "2a", 0.1071, 0.0324, 0.3123], ["O", "2a", 0.3569, 0.4605, 0.1928], ["O", "2a", 0.4673, 0.0617, 0.6989], ["O", "2a", 0.5806, 0.2887, 0.9867], ["O", "2a", 0.8957, 0.205, 0.5162]], "relaxed_in": "r²SCAN", "starting_structure": "a calculated one from the Alexandria database", "slab": {"atoms": 80, "thickness_A": 16.2, "surface_cell": {"a": 5.85, "b": 11.26, "gamma": 90.0}}}, "values": {"mean_surface_energy_J_per_m2": 0.96, "work_function_eV": [5.07, 3.86], "mean_tensile_surface_stress_averaged_over_directions_N_per_m": 2.0, "outer_atoms_move_out_from_slab_middle_A": [{"O": -0.28}, {"O": -0.05}], "moment_within_spheres_of_topmost_atoms_μB": [{"Fe": 3.68}, {"Fe": 3.56}], "their_moment_within_spheres_in_the_crystal_μB": [{"Fe": 3.74}, {"Fe": 3.74}]}, "ground_state": {"method": "r²SCAN", "program": "dft", "energy_above_hull_meV_per_atom": 93, "magnetic_order": "ferromagnetic"}, "notes_on_the_results": {"notes": ["Relaxing moves O atoms by up to 1.2 Å, so the values are of a face that has rearranged, and may no longer end as it was cut.", "In r²SCAN+U (U = 2.5 eV on Fe) the crystal is a metal. Here it's relaxed and cut without the U, which our slabs keep only for closed shells, or for magnets with a clear gap. The slab's d or f electrons may still have settled in other orbitals than the crystal's, which isn't checked directly.", "Another cut of this face gives 0.79 J/m², as the mean of its two sides."]}, "run_times": {"this_property": ["The learned potential PET-OMat, first guess at the structure, which DFT may not use (20 atoms): 8 s on 4 vCPUs (Intel Xeon).", "The learned potential PET-OMat, screening and relaxations of candidate slabs, 3 runs (at most 96 atoms): from 2.1 min (1 face) to 6.2 min (14 faces) on 16 vCPUs (AMD EPYC), summing to 11 min.", "r²SCAN relaxation in a fixed cell, 4 runs (spin-polarised, cell with vacuum): from 3.0 min (40 atoms, 35 k-points, 8 steps) to 18 min (80 atoms, 28 k-points, 10 steps) on 16 vCPUs (AMD EPYC), summing to 31 min.", "r²SCAN single point, 8 runs (spin-polarised): from 2.2 min (20 atoms, 840 k-points) to 12 min (80 atoms, 50 k-points, cell with vacuum) on 16 vCPUs (AMD EPYC), summing to 35 min.", "r²SCAN single point with band energies (40 atoms, 70 k-points, bands at 29 k-points, spin-polarised, cell with vacuum): 4.1 min on 16 vCPUs (AMD EPYC).", "Together these used 22 vCPU-hours.", "These runs were for 4 cuts of its faces together."]}}